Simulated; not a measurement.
{"formula": "Sr5Ge2P6", "space_group": "Pbam", "property": "surface energy and band edges", "of": {"face": "(1 1 0)", "termination": "Sr, with P at 1.13 Å, Sr at 1.77 Å and GeP at 2.87 Å beneath it as cut"}, "method": {"name": "r²SCAN+rVV10 on a slab, with HSE06 for the band edges that are marked so", "program": "dft", "known_error": "In our tests on ten faces, ionisation energies were on average 0.4 eV off in HSE06 and 0.8 in r²SCAN, and up to 1.1 and 1.7 too low (MgO), and seven faces' affinities 0.3 and 0.4 eV off on average, and up to 0.9 and 1.2; the surface energy is untested."}, "notes": ["The band edges given are the crystal's own.", "The surface stress is rough: in our test on one face of a metal, it went from 0.8 to 1.9 N/m with the mesh and the thickness.", "The cut isn't flat, but goes round some atoms.", "The cut breaks 21.9 Sr–P (3.13 to 3.33 Å) bonds per nm², for the two new faces together.", "The slab is bare and stoichiometric. A learned potential (PET-OMat) chose its cut and starting positions, from which r²SCAN+rVV10 relaxed it, with its middle held. A reconstruction may have been missed."], "caution": "Some of these results are doubtful; see the notes after them.", "values": {"surface_energy_J_per_m2": 0.92, "ionisation_energy_eV": 2.18, "electron_affinity_eV": 1.91, "ionisation_energy_hse06_eV": 2.18, "electron_affinity_hse06_eV": 1.53, "work_function_eV": 2.11, "gap_at_face_eV": 0.0, "tensile_surface_stress_averaged_over_directions_N_per_m": -0.7, "outer_atoms_move_out_from_slab_middle_A": {"Sr": -0.29}}, "structure": {"cell": {"a": 12.019, "b": 13.649, "c": 4.008}, "sites": [["Sr", "2a", 0, 0, 0], ["Sr", "4g", 0.1203, 0.2383, 0], ["Sr", "4g", 0.1252, 0.571, 0], ["Ge", "4h", 0.2194, 0.9002, 0.5], ["P", "4g", 0.1417, 0.8148, 0], ["P", "4h", 0.0867, 0.397, 0.5], ["P", "4h", 0.1754, 0.0689, 0.5]], "relaxed_in": "r²SCAN+rVV10", "starting_structure": "a guess, made by putting other elements into another crystal's structure, and relaxing or resizing it with learned potentials", "slab": {"atoms": 78, "thickness_A": 27.1, "surface_cell": {"a": 4.01, "b": 18.19, "gamma": 90.0}}}, "ground_state": {"method": "r²SCAN+rVV10", "program": "dft", "energy_above_hull_meV_per_atom": 48, "magnetic_order": "none"}, "notes_on_the_results": {"notes": ["The face has states of its own at the Fermi level. Moments or a larger reconstruction could open a gap and lower the energy.", "HSE06 was run on a mesh that is coarse for a slab with no gap, so its band edges are less sure.", "The remaining notes are on the crystal's structure and ground state.", "In r²SCAN+rVV10, a gap as narrow as this crystal's is often half the real one, or less."]}, "run_times": {"this_property": ["The learned potential PET-OMat, first guess at the structure, which DFT may not use (26 atoms): 16 s on 4 vCPUs (AMD EPYC).", "The learned potential PET-OMat, screening and relaxations of candidate slabs, 3 runs (at most 128 atoms): from 52 s (1 face) to 7.6 min (14 faces) on 16 vCPUs (Intel Xeon), summing to 9.8 min.", "r²SCAN+rVV10 relaxation in a fixed cell, 7 runs (cell with vacuum): from 17 s (26 atoms, 12 k-points, 6 steps) to 1.9 min (52 atoms, 12 k-points, 5 steps) on 16 vCPUs, summing to 8.0 min.", "r²SCAN+rVV10 single point, 11 runs: from 10 s (26 atoms, 63 k-points) to 4.6 min (78 atoms, 42 k-points, cell with vacuum) on 16 vCPUs, summing to 16 min.", "r²SCAN+rVV10 single point (26 atoms, 8 k-points, cell with vacuum): 50 s on 4 vCPUs (Intel Xeon).", "r²SCAN+rVV10 single point with band energies, 4 runs: from 12 s (26 atoms, 32 k-points, bands at 1 k-point) to 7.0 min (78 atoms, 42 k-points, bands at 15 k-points, cell with vacuum) on 16 vCPUs (Intel Xeon), summing to 16 min.", "r²SCAN+rVV10 single point with band energies (26 atoms, 24 k-points, bands at 1 k-point): 33 s on 4 vCPUs (Intel Xeon).", "HSE06 single point with band energies, 2 runs (26 atoms, 24 k-points): 31 s (bands at 1 k-point) and 42 s (bands at 4 k-points) on 32 vCPUs.", "HSE06 single point, 3 runs (cell with vacuum): from 1.9 min (26 atoms, 8 k-points) to 9.2 min (52 atoms, 10 k-points) on 16 vCPUs (Intel Xeon), summing to 14 min.", "Together these used 18 vCPU-hours.", "These runs were for 3 cuts of its faces together."]}}